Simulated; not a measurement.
{"formula": "BaSrMgTeO6", "space_group": "F-43m", "property": "large polarons", "method": {"name": "r²SCAN, by Fröhlich's model and Feynman's solution of it, from the band masses, the Born charges and the vibrations at Γ", "program": "dft", "known_error": "In our tests on six simple semiconductors and halides, the electrons' coupling lay within 20% of the value that follows from measurements in five (listed by Devreese, arXiv:cond-mat/0004497) and was half of it in CuCl (whose measured phonon we took from memory), and holes, edges of d or f bands and compounds of Pb, Bi or Po weren't tested."}, "notes": ["Spin–orbit coupling is left out. Where an edge is made of the levels of Te, other than s levels, it can change that carrier's mass severalfold, and the other values change with the mass.", "Masses are in electron masses, at the polar phonons' energy from each band edge, and α is the Fröhlich coupling. The model leaves out short-range forces, which can trap a carrier whatever its α.", "The remaining notes are on the crystal's structure and ground state.", "The gap in r²SCAN is typically 20 to 30% too narrow, by our tests."], "structure": {"cell": {"a": 8.035}, "sites": [["Ba", "4a", 0, 0, 0], ["Sr", "4b", 0.5, 0.5, 0.5], ["Mg", "4c", 0.25, 0.25, 0.25], ["Te", "4d", 0.75, 0.75, 0.75], ["O", "24g", 0.5102, 0.25, 0.25]], "relaxed_in": "r²SCAN", "starting_structure": "a calculated one from the Materials Project"}, "values": {"electron_frohlich_coupling": 2.21, "electron_polaron_binding_meV": 126, "electron_polaron_mass_m_e": 0.59, "hole_frohlich_coupling": 4.79, "hole_polaron_binding_meV": 285, "hole_polaron_mass_m_e": 7.6, "mean_longitudinal_polar_phonon_meV": 55}, "ground_state": {"method": "r²SCAN", "program": "dft", "energy_above_hull_meV_per_atom": 11, "magnetic_order": "none"}, "notes_on_the_results": {"notes": ["ε∞ is 3.60 and ε₀ is 17.1, and 1/ε∞ − 1/ε₀, as a mean over directions, is 0.219. The longitudinal polar modes that screen most lie between 22 and 92 meV. One mean stands for them only roughly.", "Electrons, at Γ: the conductivity mass is 0.39, and α uses ⟨√m⟩² = 0.39. Summed over the polar modes, α is 2.21, and with a mean phonon of 55 meV the length √(ħ/2mω) is 13.4 Å. The polaron is bound by 126 meV, and its mass is 0.59.", "Holes, at Γ: the conductivity mass is 1.9, and α uses ⟨√m⟩² = 1.8, over 3 bands. Summed over the polar modes, α is 4.79, and with a mean phonon of 55 meV the length √(ħ/2mω) is 6.2 Å. The polaron is bound by 285 meV, and its mass is 7.6. The bands' mixing, which is left out, would make the polaron heavier. By direction and band, the masses run from about 0.85 to 13 or more, so one mass stands for them only roughly."]}, "run_times": {"this_property": ["r²SCAN DFPT Γ-point phonons, permittivity and Born charges with their ground state (10 atoms, 4×4×4 k-mesh, further k-points of its own for the field's response): 35 s on 4 vCPUs (AMD EPYC).", "r²SCAN single point with band energies (10 atoms, 4×4×4 k-mesh, bands at 49 k-points): 11 s on 4 vCPUs (AMD EPYC).", "Together these used 3.1 vCPU-minutes."]}}